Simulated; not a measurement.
{"formula": "Li2In5", "space_group": "P4/mbm", "property": "electric field gradients and quadrupole couplings", "method": {"name": "r²SCAN", "program": "dft", "known_error": "In our tests on 74 crystals, 83 quadrupole couplings of various elements lay typically 10% from the measured ones, and within 25% four times in five, though small ones can be far off."}, "notes": ["The gradients are for atoms at rest. Vzz is the tensor's principal value of largest size. A coupling is the size of eQVzz/h, for the isotope's tabulated quadrupole moment Q (Stone, IAEA, INDC(NDS)-0833, 2021). A site's number counts its element's sites in the structure's order.", "Spin–orbit coupling is left out, which can move the gradients at and beside In. In our tests it moved some heavy elements' by next to nothing, and Bi's in Bi₂Se₃ by over half."], "caution": "Some of these results are doubtful; see the notes after them.", "structure": {"cell": {"a": 10.101, "c": 3.134}, "sites": [["Li", "4g", 0.1808, 0.6808, 0], ["In", "2c", 0, 0.5, 0.5], ["In", "8j", 0.0601, 0.2037, 0.5]], "relaxed_in": "r²SCAN", "starting_structure": "a calculated one from the Alexandria database"}, "values": {"sites": {"Li": {"Vzz_1e21_V_per_m2": -0.01}, "In1": {"Vzz_1e21_V_per_m2": -5.19, "asymmetry": 0.24, "Vzz_axis": "at right angles to c", "isotope": "115In", "quadrupole_coupling_size_MHz": 96.8, "highest_NQR_line_MHz": 16.1}, "In2": {"Vzz_1e21_V_per_m2": -4.93, "asymmetry": 0.22, "Vzz_axis": "at right angles to c", "isotope": "115In", "quadrupole_coupling_size_MHz": 92.1, "highest_NQR_line_MHz": 15.3}}}, "ground_state": {"method": "r²SCAN", "program": "dft", "energy_above_hull_meV_per_atom": 24, "magnetic_order": "none"}, "notes_on_the_results": {"notes": ["By Löwdin's projections, In1's p orbital along the axis of Vzz holds 0.83 electrons, and the two across it 0.66 each on average; In2's p orbital along the axis of Vzz holds 0.77 electrons, and the two across it 0.64 each on average. These counts move charge from anions to cations, so they compare only between sites with like neighbours, and to about 0.03 electron. In our tests an imbalance of under 0.2 electron followed the gradient poorly.", "At Li, a coarser mesh of k-points may change the gradient by up to a quarter, or by 0.04 × 10²¹ V/m² where it is small.", "At Li the asymmetry comes out as 0.31, and 7Li's coupling and highest NQR line as 0.011 and 0.006 MHz. Only Vzz is given as a value, and it shows only that the gradient is near zero, since in a metal so small a one may be mostly the k-mesh's noise."]}, "run_times": {"this_property": ["r²SCAN single point with electric field gradients (14 atoms, 600 k-points): 14 s on 16 vCPUs (Intel Xeon).", "r²SCAN single point with electric field gradients (14 atoms, 288 k-points): 16 s on 4 vCPUs (AMD EPYC).", "r²SCAN single point (14 atoms, 288 k-points): 17 s on 4 vCPUs (AMD EPYC).", "Together these used 5.9 vCPU-minutes."]}}